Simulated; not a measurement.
{"formula": "BN", "space_group": "F-43m", "property": "relaxed structure and ground state", "method": {"name": "B3LYP", "program": "dft", "in_general": "The crystal is relaxed with density functional theory in a plane-wave PAW code, using B3LYP, a hybrid functional that was fitted to molecules, with a fifth of exact exchange, with spin. DFT starts from a learned potential's guess (PET-MAD or PET-OMat) where that lies near the starting structure, and from the starting structure too where the guess goes far. A few collinear magnetic orders are tried wherever a moment survives, and the relaxation keeps the starting symmetry unless such an order lowers it. All this is at 0 K, for perfectly ordered crystals, without zero-point energy, spin–orbit coupling, a Hubbard U or long-range dispersion forces. Here r²SCAN relaxes each crystal first and searches its magnetic orders. B3LYP then relaxes it again on a coarser k-mesh, and its energy is corrected to the usual mesh by the change that r²SCAN shows between the two. In HSE06, where we tested it, that leaves an error of about 2 meV per atom in an insulator, and up to 20 in a metal. Where both functionals give a crystal no moments and a gap of over 0.15 eV, and r²SCAN shows that the coarser mesh displaces its structure, that is corrected in the same way."}, "structure": {"cell": {"a": 3.617}, "sites": [["B", "4a", 0, 0, 0], ["N", "4c", 0.25, 0.25, 0.25]], "relaxed_in": "B3LYP", "starting_structure": "a measured one from the Crystallography Open Database", "before_relaxation": {"space_group": "F-43m", "cell": {"a": 3.615}, "sites": [["B", "4a", 0, 0, 0], ["N", "4c", 0.25, 0.25, 0.25]]}}, "values": {"volume_Å3_per_atom": 5.91, "density_g_per_cm3": 3.48, "formation_energy_eV_per_atom": -1.218, "band_gap_eV": 6.54, "least_direct_gap_eV": 10.92, "magnetic_order": "none"}, "measured": ["Measured at an unlisted temperature: a = 3.615 Å (Wyckoff, Crystal Structures, volume 1, 1963; COD 9008834). That crystal was made under high pressure. The relaxed volume is 0.2% larger."], "notes_on_the_results": {"notes": ["Relaxed BN: space group F-43m, 2 atoms in the primitive cell, 5.91 Å³ per atom, 3.48 g/cm³", "Neighbours: B has 4 N at 1.57 Å. N has 4 B at 1.57 Å.", "Formation energy: −1.218 eV per atom, from α-rhombohedral B (space group R-3m) and N₂ molecules.", "Magnetism: no moments.", "r²SCAN had relaxed the crystal to 5.88 Å³ per atom.", "Band gap (B3LYP): 6.54 eV, indirect, from Γ to X. The least direct gap is 10.92 eV, at Γ. On this structure r²SCAN's gap is 5.00 eV, and its least direct gap is 9.56 eV."]}, "run_times": {"this_calculation": ["r²SCAN single point, 4 runs (2 atoms): from 1 s (6×6×6 k-mesh) to 3 s (9×9×9 k-mesh, spin-polarised) on 4 vCPUs (Intel Xeon), summing to 6 s.", "r²SCAN relaxation (2 atoms, 9×9×9 k-mesh, 4 steps): 2 s on 4 vCPUs (Intel Xeon).", "B3LYP relaxation (2 atoms, 6×6×6 k-mesh, 4 steps): 9 s on 16 vCPUs (Intel Xeon).", "r²SCAN single point with band energies, 2 runs (2 atoms, 9×9×9 k-mesh): 1 s (bands at 146 k-points) and 1 s (bands at 5 k-points) on 4 vCPUs (AMD EPYC 9R45).", "B3LYP single point with band energies (2 atoms, 432 k-points, bands at 1 k-point): 3 s on 16 vCPUs (Intel Xeon).", "Together these used 3.9 vCPU-minutes."]}}